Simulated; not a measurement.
{"formula": "C16H16Au2Cl4CuN10", "space_group": "C2/m", "property": "Mössbauer parameters", "of": {"nucleus": "197Au"}, "method": {"name": "r²SCAN+rVV10", "program": "dft", "known_error": "Those of linear gold(I) were 11 to 38% too small, and those of square-planar gold(III) up to 1.9 mm/s off, most of all where the measured one is near zero. These runs use the DFT code's usual PAW data, as the ground state did."}, "notes": ["The hyperfine field rests on the calculated magnetic order, leaves out its orbital and dipolar parts, which can be as large, and isn't given as a value. It has hardly been tested at this nucleus, and may be several times off.", "Spin–orbit coupling is left out, which can move the gradients at and beside Au. In our tests it moved some heavy elements' by next to nothing, and Bi's in Bi₂Se₃ by over half.", "The gradients are those of the magnetic state, whose order, uneven filling of the orbitals or slight distortion can give a site a gradient or an asymmetry that the structure's symmetry forbids.", "The remaining notes are on the crystal's structure and ground state.", "Without a U, the gap in r²SCAN+rVV10 of a compound with moments on an open d shell can be several times too narrow.", "r²SCAN+rVV10 can choose the wrong magnetic order, or give one to a crystal that really has none."], "values": {"sites": {"Au": {"isomer_shift_mm_per_s": null, "quadrupole_splitting_mm_per_s": -5.0, "Vzz_1e21_V_per_m2": -46.1, "asymmetry": 0.36, "Vzz_axis": "towards a neighbouring C", "contact_hyperfine_field_T": null}}}, "structure": {"cell": {"a": 18.907, "b": 6.727, "c": 13.49, "beta": 131.52}, "sites": [["Cu", "2a", 0, 0, 0], ["Au", "4i", 0.3, 0, 0.4861], ["C", "4i", 0.0144, 0, 0.6609], ["C", "4i", 0.1128, 0, 0.7243], ["C", "4i", 0.1745, 0, 0.302], ["C", "4i", 0.1989, 0, 0.0325], ["C", "4i", 0.2959, 0, 0.0904], ["C", "4i", 0.4246, 0, 0.668], ["C", "8j", 0.0809, 0.3972, 0.0711], ["N", "4g", 0, 0.2964, 0], ["N", "4i", 0.1036, 0, 0.1939], ["N", "4i", 0.121, 0, 0.9854], ["N", "4i", 0.1919, 0, 0.7769], ["N", "4i", 0.4973, 0, 0.775], ["H", "4i", 0.0309, 0, 0.4465], ["H", "4i", 0.299, 0, 0.0125], ["H", "8j", 0.0011, 0.1319, 0.3092], ["H", "8j", 0.1465, 0.3156, 0.1289], ["H", "8j", 0.1682, 0.3687, 0.8476], ["Cl", "4i", 0.2292, 0, 0.5747], ["Cl", "4i", 0.3746, 0, 0.4038]], "relaxed_in": "r²SCAN+rVV10", "starting_structure": "a measured one from the Crystallography Open Database"}, "ground_state": {"method": "r²SCAN+rVV10", "program": "dft", "energy_above_hull_meV_per_atom": 392, "magnetic_order": "antiferromagnetic"}, "notes_on_the_results": {"notes": ["The parameters are for atoms at rest. Velocities are for the γ ray of 77.3 keV. The splitting has the sign of eQVzz, for the ground level's tabulated quadrupole moment Q of +547 mb (Stone, IAEA, INDC(NDS)-0833, 2021).", "At Au the isomer shift comes out as +2.45 mm/s.", "At Au the calculation gives a contact hyperfine field of size 1.2 T.", "By Löwdin's projections in the DFT code, Au's d orbitals hold 9.15 electrons, and dxy + dx²−y² − (dxz + dyz)/2 − dz² is +0.39, with z along the axis of Vzz. These counts move charge from anions to cations, so they compare only between sites with like neighbours, and to about 0.03 electron. A positive imbalance makes Vzz more positive, but uneven p orbitals, which aren't counted, often outweigh it.", "The isomer shift is against a source in Pt, from the density at the nucleus by a straight line that is fitted to the measured shifts of 12 sites. It misses those by nearly a fifth of their range, so the shift isn't given as a value."]}, "run_times": {"this_property": ["r²SCAN+rVV10 single point with electric field gradients (98 atoms, 36 k-points, spin-polarised): 64 s on 16 vCPUs (Intel Xeon).", "r²SCAN+rVV10 single point (98 atoms, 36 k-points, spin-polarised): 4.4 min on 16 vCPUs (AMD EPYC).", "Together these used 88 vCPU-minutes."]}}